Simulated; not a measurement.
{"property": "migration barrier, by several methods", "host": "HfO2", "host_structure": "polar orthorhombic", "defect": "interstitial Be", "charge": 2, "unpaired_electrons": 0, "definition": "The highest point of the lowest path that was found on which the guest can travel without end in at least one direction, counted from the defect's lowest form (a form is a relaxed local minimum), at a fixed charge and spin. As for diffusion in equilibrium, the path needn't pass through that form, though a guest that starts there has to get out of it first. The guest may take a host atom's site while that atom stays beside it (within 3.3 Å for the lowest form, unless the path has a lower one, and about 4.7 Å on the way, or 0.3 Å more in the larger cell). It leaves out the energy to form the defect, and any trapping at others. That path is r²SCAN's, for travel along [0 0 1]. Only this charge was tried. It needn't be the stable one at a given Fermi level.", "in_every_method": "The structures are r²SCAN's, in fixed supercells on the host's r²SCAN lattice, and the other methods' values are at those. A method shares the doubts of those that it builds on. There is no zero-point, thermal or spin–orbit term, and the two functionals have no added dispersion term. The values are for supercells with no spin polarisation, and a state with opposite moments on two parts of the defect can be lower. A charged cell has a uniform background, and no correction, which would nearly cancel in a barrier.", "check_against_measurements": "The only measured barriers of interstitials in oxides were of H, Li and He in TiO₂, SnO₂ and In₂O₃. The methods agreed far better with each other than with those. The search can miss a lower form or path, which no later method would mend, and a measured barrier can include trapping or be along a harder direction.", "methods": [{"method": "r²SCAN", "program": "dft", "how": "Plane-wave PAW DFT, on the host's r²SCAN lattice, with the supercell fixed and all atoms free. Forms were relaxed from many starts and joined by climbing-image elastic bands, in r²SCAN at 420 eV, in 96 sites with one mean-value k-point. The search then went on from its low forms and hops in 288 sites with the Γ point. In all it took 118 relaxations and 98 bands in r²SCAN. r²SCAN's barrier is from single points on the deciding structures, at 520 eV with one mean-value k-point. Those runs were made earlier, and aren't among the times below.", "known_error": "It missed 5 measured barriers in oxides by 0.42 eV on average (at worst 1.16 too low).", "barrier_eV": 0.85}, {"method": "HSE06", "program": "dft", "how": "r²SCAN's value, plus the change from r²SCAN to HSE06 in self-consistent single points, in 96 sites at 520 eV with one mean-value k-point.", "known_error": "It missed 5 measured barriers in oxides by 0.44 eV on average (at worst 1.17 too low).", "barrier_eV": 0.87}, {"method": "RPA+ on r²SCAN's orbitals", "program": "dft", "how": "r²SCAN's value, plus the change from r²SCAN to exact exchange with random-phase correlation and a local short-range correction, evaluated once on r²SCAN's orbitals. That is for the whole cell of 96 sites at 500 eV, without the cores' correlation, at the one k-point (½, ½, 0).", "known_error": "It missed 5 measured barriers in oxides by 0.47 eV on average (at worst 1.16 too low). Another k-point moved its change by up to 0.24 eV in a test with a small gap, and by 0.03 or less in four others.", "barrier_eV": 0.87, "each_run_with_its_scf": ["56.8 minutes on 60 vCPUs, with 38 GiB", "84.2 minutes on 60 vCPUs, with 38 GiB"]}, {"method": "RPA+ on HSE06's orbitals", "program": "dft", "how": "HSE06's value, plus the change from HSE06 to exact exchange with random-phase correlation and a local short-range correction, evaluated once on HSE06's orbitals. That is for the whole cell of 96 sites at 500 eV, without the cores' correlation, at the one k-point (½, ½, 0).", "known_error": "It missed 5 measured barriers in oxides by 0.47 eV on average (at worst 1.16 too low). Other k-points moved its change by up to 0.05 eV in five hops in Si and Ge.", "barrier_eV": 0.87, "each_run_with_its_scf": ["70.2 minutes on 60 vCPUs, with 60 GiB", "72.7 minutes on 60 vCPUs, with 60 GiB"]}, {"method": "CCSD(T) embedded in RPA+", "program": "dft", "how": "The value in RPA+ on HSE06's orbitals, plus the change when coupled cluster with singles, doubles and perturbative triples replaces it for 48 electrons on and around 1 Be and 6 O, in the same cell and at the same k-point. It keeps about 8 to 11 virtual natural orbitals for each occupied one, with an MP2 correction for more. The rest of the crystal stays in RPA+.", "known_error": "It missed 5 measured barriers in oxides by 0.46 eV on average (at worst 1.13 too low). A larger region or more virtual orbitals moved it by up to 0.03 eV in five simple closed-shell hops.", "barrier_eV": 0.88, "each_run_with_its_scf_and_rpa": ["144.4 minutes on 60 vCPUs, with 60 GiB", "126.4 minutes on 60 vCPUs, with 60 GiB"]}], "warnings_in_those_runs": {"correlation_precision": "With these settings, the correlated method runs partly below double precision."}, "structures": {"about": "r²SCAN's places in the smaller cell, in Å, of the atoms near the change, at the minimum and then at the saddle, where like atoms are paired by nearness. The saddle needn't lie beside the minimum, so the arrows needn't show a single hop, and an atom's periodic image may be nearer to the guest than the place that is shown. A star marks CCSD(T)'s region.", "unit_cell_ang": [[5.246, 0.0, 0.0], [0.0, 5.03, 0.0], [0.0, 0.0, 5.059]], "supercell_ang": [[10.493, 0.0, 0.0], [5.246, 10.061, 0.0], [5.246, 0.0, 10.118]], "atoms": ["Be* 0.00 0.00 0.00 → -0.45 0.54 1.13", "O* 0.14 1.51 2.17 → 0.18 1.42 2.16", "O* 1.37 0.64 -0.32 → 1.42 0.71 -0.34", "O* -1.05 1.24 -0.29 → -1.08 1.28 -0.11", "O* -0.49 -0.96 1.33 → -0.54 -1.00 1.45", "O* -0.37 -1.18 -1.03 → -0.54 -1.26 -1.04", "O* -2.61 0.72 2.13 → -2.51 0.69 2.06", "Hf -2.34 -0.27 0.32 → -2.29 -0.44 0.11", "Hf 0.65 2.54 0.32 → 0.71 2.56 0.22", "Hf 0.99 -0.23 2.81 → 1.10 -0.34 2.93", "Hf 1.00 -0.33 -2.42 → 0.93 -0.28 -2.25", "Hf 0.66 -2.67 0.25 → 0.61 -2.61 0.23", "Hf -1.67 2.42 2.80 → -1.72 2.44 2.81", "O 2.19 -1.63 -1.04 → 2.13 -1.64 -0.99", "O 2.03 -1.65 1.52 → 2.03 -1.67 1.55", "O -0.62 3.80 1.52 → -0.61 3.75 1.52", "O 0.08 1.41 -2.94 → 0.06 1.43 -2.91", "Hf 3.27 -0.30 0.27 → 3.23 -0.28 0.29"]}, "run_times": ["r²SCAN single point, in the DFT code, 2 runs (97 atoms): 20 s each on 16 vCPUs (AMD EPYC).", "HSE06 single point, in the DFT code, 2 runs (97 atoms): 87 to 88 s each on 16 vCPUs (AMD EPYC).", "RPA+ single point on r²SCAN's orbitals, in the DFT code, 2 runs (97 atoms): 3,407 to 5,053 s each on 60 vCPUs (Intel Xeon).", "RPA+ single point on HSE06's orbitals, in the DFT code, 2 runs (97 atoms): 4,214 to 4,365 s each on 60 vCPUs (Intel Xeon).", "CCSD(T) within RPA+ single point on HSE06's orbitals, in the DFT code, 2 runs (97 atoms): 7,586 to 8,664 s each on 60 vCPUs (Intel Xeon)."]}